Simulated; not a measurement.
{"formula": "Zr3RuIr2", "space_group": "Cmmm", "property": "Mössbauer parameters", "of": {"nucleus": "99Ru"}, "method": {"name": "r²SCAN", "program": "dft", "known_error": "In our tests its isomer shifts missed 11 measured ones by 0.06 mm/s on average, of a range of 1.9."}, "notes": ["The parameters are for atoms at rest. Velocities are for the γ ray of 89.4 keV. The coupling is eQVzz, for the excited level's tabulated quadrupole moment Q of +231 mb (Stone, IAEA, INDC(NDS)-0833, 2021).", "The isomer shift is against Ru metal, from the density at the nucleus by a straight line that is fitted to the measured shifts of 11 sites. Four of those are complex ions, which we calculated in salts of our own choice. We haven't compared this nucleus's calculated couplings with measured ones.", "Spin–orbit coupling is left out, which can move the gradients at and beside Ir. In our tests it moved some heavy elements' by next to nothing, and Bi's in Bi₂Se₃ by over half."], "caution": "Some of these results are doubtful; see the notes after them.", "values": {"sites": {"Ru": {"isomer_shift_mm_per_s": -0.09, "quadrupole_coupling_mm_per_s": 0.04, "Vzz_1e21_V_per_m2": 0.52, "asymmetry": 0.63, "Vzz_axis": "along c"}}}, "structure": {"cell": {"a": 4.492, "b": 13.476, "c": 3.491}, "sites": [["Zr", "2a", 0, 0, 0], ["Zr", "4i", 0, 0.3342, 0], ["Ru", "2c", 0.5, 0, 0.5], ["Ir", "4j", 0, 0.167, 0.5]], "relaxed_in": "r²SCAN", "starting_structure": "a calculated one from the Alexandria database"}, "ground_state": {"method": "r²SCAN", "program": "dft", "energy_above_hull_meV_per_atom": 81, "magnetic_order": "none"}, "notes_on_the_results": {"notes": ["At Ru, a coarser mesh of k-points changes the quadrupole coupling by 0.01 mm/s.", "By Löwdin's projections, Ru's d orbitals hold 7.46 electrons, and dxy + dx²−y² − (dxz + dyz)/2 − dz² is −0.11, with z along the axis of Vzz. These counts move charge from anions to cations, so they compare only between sites with like neighbours, and to about 0.03 electron. A positive imbalance makes Vzz more positive, but uneven p orbitals, which aren't counted, often outweigh it."]}, "run_times": {"this_property": ["r²SCAN single point with electric field gradients (6 atoms, 3,800 k-points): 9 s on 16 vCPUs (AMD EPYC).", "r²SCAN single point with electric field gradients (6 atoms, 1,728 k-points): 32 s on 4 vCPUs (Intel Xeon).", "r²SCAN single point (6 atoms, 864 k-points): 27 s on 4 vCPUs (Intel Xeon).", "Together these used 6.3 vCPU-minutes."]}}